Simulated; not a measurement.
{"formula": "ScRh3Si2", "space_group": "Imma", "property": "orbital make-up of the electronic states", "method": {"name": "r²SCAN, with Löwdin's projections of the states", "program": "our DFT code", "known_error": "In our tests on 61 crystals, our DFT code and VASP agreed within 0.05 eV on a centre and 1 point on a share nine times in ten, but another choice of orbitals often changes a share by 10 to 60% of itself, and typically moves a centre by 0.1 eV, or by 0.3 for an early metal's d and 0.7 for a metal's p."}, "notes": ["Our DFT code projects the states on free atoms' orbitals, made orthogonal by Löwdin's method, and our own script averages over energy, so counts and shares are approximate.", "A shell's centre is the mean energy of the middle 80% of its filled states, over all its element's atoms, and its marks are the means around their 10% and 90% points. Its count includes its share of the bonds, so a formally empty shell has one too.", "Energies are from the Fermi level, and states are counted down to −12 eV, or −17 for Sc 3d and Si 3p. A shell may have gaps between its marks, so its centre is a mean and needn't be a level. Weight in a distant band can pull a mark far out, and the centre too.", "Densities of states are of both spins, and are converged to about 5%, except beside narrow peaks and in dips. Those at the Fermi level are averaged over about 0.1 eV, so beside a steep edge they take in its tail.", "The rest of the states lies in shells that aren't named, such as most elements' outer s, or in no orbital, as between the atoms. Most metals' empty p shells aren't projected on, so their neighbours' counts and shares take in part of that weight.", "The d shell of Sc is wide enough to take in part of the neighbours' states, so its weight in the filled states and at the Fermi level can be too high."], "structure": {"cell": {"a": 7.087, "b": 9.39, "c": 5.476}, "sites": [["Sc", "4e", 0, 0.25, 0.6789], ["Rh", "4c", 0.25, 0.25, 0.25], ["Rh", "8f", 0.2895, 0, 0], ["Si", "8h", 0, 0.078, 0.188]], "relaxed_in": "r²SCAN", "starting_structure": "a calculated one, made by putting other elements into a structure from the Materials Project or the Crystallography Open Database and relaxing it with the learned potential PET-OMat"}, "values": {"filled_shells": {"Sc 3d": {"electrons_per_atom": 1.6, "centre_eV": -2.39, "lower_mark_eV": -5.6, "upper_mark_eV": -0.5}, "Rh 4d": {"electrons_per_atom": 8.4, "centre_eV": -3.18, "lower_mark_eV": -5.8, "upper_mark_eV": -1.3}, "Si 3p": {"electrons_per_atom": 2.8, "centre_eV": -4.44, "lower_mark_eV": -7.2, "upper_mark_eV": -1.2}}, "states_at_the_fermi_level_per_eV_per_atom": 0.19, "mean_states_per_eV_per_atom_in_ranges_from_the_fermi_level": {"−1.5 to 0 eV": 0.59, "−0.3 to 0 eV": 0.24, "0 to 0.3 eV": 0.21, "0 to 1.5 eV": 0.54}, "shares_at_the_fermi_level_percent": {"Rh 4d": 35, "Sc 3d": 29, "Si 3p": 18, "the rest": 18}, "states_at_the_fermi_level_per_eV_per_atom_of_its_element": {"Sc 3d": 0.34, "Rh 4d": 0.13, "Si 3p": 0.1}}, "ground_state": {"method": "r²SCAN", "program": "our DFT code", "energy_above_hull_meV_per_atom": 35, "magnetic_order": "none"}, "notes_on_the_results": {"notes": ["Within 1.5 eV of the Fermi level the density of states, per eV and atom and averaged over about 0.1 eV, is highest (1.17) at the lower end of that range. Within 1.5 eV of the Fermi level it is lowest (0.18) at +0.05 eV."]}, "run_times": {"this_property": ["Our DFT code, r²SCAN single point with density of states (12 atoms, 8×8×8 k-mesh, 15×15×15 k-mesh for the density of states): 44 s on 16 vCPUs (AMD EPYC)."]}}